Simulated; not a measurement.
{"material": "Pd(001) on Nb-ended Nb₂AlC(0001) (211 MAX structure)", "family": "metal films on ceramics with which they would react", "design": {"metal": "Pd(001)", "substrate": "Nb2AlC(0001):Nb"}, "interface": "Pd(001) on Nb-ended Nb₂AlC(0001) (211 MAX structure)", "metal_structure": "fcc", "model": "A clean film on a clean face, at 0 K. It is strained to a common cell with at least six of its atoms to a layer, and never to a smaller one or a multiple of that, even where the two lattices match, so it usually meets the face at many different sites. The work of adhesion is the work to part them, or twice the metal's surface energy if that is less. The contact angle follows from it by the Young–Dupré equation.", "method": "r²SCAN+rVV10 with PAW at 450 eV, in the DFT code. The learned potential PET-MAD searched for the face's reconstruction and the film's placing, and DFT relaxed the lowest that it found, with the ceramic's lower half held and the film's outer layers rigid. There is no dipole correction. Each material's crystal and surface energy, and an insulator's band edges, were calculated once beforehand, and aren't among this design's timed runs.", "check_against_measurements": {"summary": "This method failed its check. On 45 pairs that would react, changes in the work of adhesion were 1.3 J/m² from those of liquid drops, mostly read at second hand, where 0.45 was allowed and predicting none gives 0.94. Under half of the large changes had the right sign. The drops' works were divided by 0.78, for temperature. A real drop lies on the products of its reaction, while this film lies on the unreacted crystal. The angle was not scored, and the height and any barrier are unchecked.", "properties": {}}, "warnings": ["This face's ending names its highest atoms, or an ionic crystal's highest cation, which needn't make up its whole outer plane."], "work_of_adhesion_J_per_m2": 4.2, "work_to_part_J_per_m2": 5.61, "work_to_part_before_sides_relax_J_per_m2": 5.7, "work_to_part_by_PET_MAD_J_per_m2": 5.18, "given_back_as_sides_relax_J_per_m2": {"film": 0.04, "ceramic": 0.06}, "contact_angle_degrees": 0, "metal_surface_energy_J_per_m2": 2.1, "ceramic_surface_energy_mean_of_both_faces_J_per_m2": 2.66, "first_layer_above_highest_ceramic_atom_angstrom": 2.13, "first_layer_to_nearest_ceramic_atom": {"Pd–Nb": {"least_angstrom": 2.57, "mean_angstrom": 2.61, "film_atoms": 10, "film_atoms_near_the_least": 10, "near_means_within_angstrom": 0.35}, "Pd–C": {"least_angstrom": 3.45, "mean_angstrom": 3.54, "film_atoms": 10, "film_atoms_near_the_least": 10, "near_means_within_angstrom": 0.35}, "Pd–Al": {"least_angstrom": 7.0, "mean_angstrom": 7.03, "film_atoms": 10, "film_atoms_near_the_least": 10, "near_means_within_angstrom": 0.35}}, "in_the_top_angstrom_of_a_cell_of_the_bare_face": "1 Nb", "area_angstrom2": 74.9, "film_principal_strains": [0.0135, -0.0247], "angle_as_laid_between_film_shortest_in_plane_bond_and_face_shortest_repeat_degrees": 0.0, "k_mesh": [5, 2, 1], "crystals": ["Nb₂AlC is indexed in P63/mmc, with a = 3.099 Å, c = 13.924 Å, as DFT relaxed it. It started from the Materials Project's entry mp-996162, which PET-MAD relaxed first."], "structure_relaxed_by_PET_MAD": {"cell_angstrom": [[4.648, 2.684, 0.0], [-9.297, 10.735, 0.0], [0.0, 0.0, 30.83]], "elements": ["Nb", "Nb", "Nb", "Nb", "Nb", "Nb", "Nb", "Nb", "Nb", "C", "C", "C", "C", "C", "C", "C", "C", "C", "Nb", "Nb", "Nb", "Nb", "Nb", "Nb", "Nb", "Nb", "Nb", "Al", "Al", "Al", "Al", "Al", "Al", "Al", "Al", "Al", "Nb", "Nb", "Nb", "Nb", "Nb", "Nb", "Nb", "Nb", "Nb", "C", "C", "C", "C", "C", "C", "C", "C", "C", "Nb", "Nb", "Nb", "Nb", "Nb", "Nb", "Nb", "Nb", "Nb", "Al", "Al", "Al", "Al", "Al", "Al", "Al", "Al", "Al", "Pd", "Pd", "Pd", "Pd", "Pd", "Pd", "Pd", "Pd", "Pd", "Pd", "Pd", "Pd", "Pd", "Pd", "Pd", "Pd", "Pd", "Pd", "Pd", "Pd", "Pd", "Pd", "Pd", "Pd", "Pd", "Pd", "Pd", "Pd", "Pd", "Pd", "Pd", "Pd", "Pd", "Pd", "Pd", "Pd", "Pd", "Pd", "Pd", "Pd"], "positions_angstrom": [[-6.21, 8.983, 17.212], [-4.662, 6.293, 17.172], [-3.071, 8.908, 17.191], [1.545, 6.277, 17.149], [-1.52, 6.237, 17.226], [3.108, 3.571, 17.148], [0.018, 3.577, 17.245], [-4.628, 11.603, 17.156], [-7.744, 11.651, 17.238], [-6.211, 10.741, 15.955], [-4.656, 8.065, 15.964], [-3.085, 10.72, 15.969], [-3.1, 5.379, 15.974], [-1.541, 8.031, 15.958], [-1.545, 2.685, 15.982], [-0.002, 5.35, 15.954], [-4.639, 13.412, 15.979], [1.539, 2.677, 15.955], [-4.647, 9.834, 14.703], [-3.093, 7.15, 14.703], [-1.549, 9.842, 14.704], [-1.544, 4.468, 14.703], [-0.002, 7.153, 14.703], [0.003, 1.789, 14.703], [1.546, 4.466, 14.704], [-7.746, 9.843, 14.702], [-6.201, 12.518, 14.704], [-6.2, 8.946, 12.449], [-4.65, 6.262, 12.448], [-3.1, 8.945, 12.449], [-3.101, 3.577, 12.448], [-1.55, 6.261, 12.449], [3.097, 3.577, 12.448], [-0.001, 3.578, 12.45], [-4.651, 11.629, 12.448], [1.548, 0.895, 12.449], [-4.648, 9.84, 10.206], [-3.099, 7.157, 10.206], [-6.198, 7.157, 10.206], [-1.55, 4.473, 10.206], [0.0, 7.157, 10.206], [0.0, 1.789, 10.206], [1.55, 4.473, 10.206], [-7.747, 9.84, 10.206], [3.099, 1.789, 10.206], [-6.197, 10.736, 8.96], [-4.647, 8.052, 8.96], [-3.098, 10.736, 8.96], [-3.098, 5.368, 8.96], [-1.548, 8.052, 8.96], [-1.548, 2.684, 8.96], [0.001, 5.368, 8.96], [0.001, 0.0, 8.96], [1.551, 2.684, 8.96], [-6.195, 8.947, 7.708], [-4.646, 6.263, 7.708], [-3.096, 8.947, 7.708], [-3.096, 3.58, 7.708], [-1.547, 6.263, 7.708], [3.102, 3.58, 7.708], [0.003, 3.58, 7.708], [-4.646, 11.631, 7.708], [-7.745, 11.631, 7.708], [-4.648, 9.841, 5.5], [-3.099, 7.157, 5.5], [-6.198, 7.157, 5.5], [-1.549, 4.473, 5.5], [0.0, 7.157, 5.5], [0.0, 1.789, 5.5], [1.55, 4.473, 5.5], [-7.747, 9.841, 5.5], [3.099, 1.789, 5.5], [-0.381, 1.636, 19.352], [-1.786, 4.078, 19.352], [-3.181, 6.519, 19.36], [-4.583, 8.934, 19.377], [-5.993, 11.323, 19.38], [1.905, 2.972, 19.381], [0.535, 5.366, 19.38], [-5.474, 5.094, 19.379], [-6.854, 7.512, 19.367], [-8.265, 9.938, 19.354], [-0.85, -0.244, 21.383], [-2.248, 2.176, 21.383], [-3.642, 4.598, 21.386], [-5.035, 7.017, 21.395], [-6.435, 9.428, 21.401], [1.463, 1.1, 21.405], [0.07, 3.51, 21.406], [-1.317, 5.924, 21.403], [-2.702, 8.342, 21.398], [-4.098, 10.759, 21.39], [-0.39, 1.637, 23.384], [-1.784, 4.052, 23.384], [-3.179, 6.468, 23.384], [-4.573, 8.883, 23.384], [-5.968, 11.298, 23.384], [1.934, 2.979, 23.384], [0.54, 5.394, 23.384], [-5.503, 5.126, 23.384], [-6.898, 7.541, 23.384], [-8.292, 9.956, 23.384], [-0.855, -0.242, 25.33], [-2.249, 2.174, 25.33], [-3.644, 4.589, 25.33], [-5.038, 7.004, 25.33], [-6.433, 9.42, 25.33], [1.47, 1.1, 25.33], [0.075, 3.515, 25.33], [-1.32, 5.931, 25.33], [-2.714, 8.346, 25.33], [-4.108, 10.762, 25.33]]}, "structure_relaxed_by_DFT": {"cell_angstrom": [[4.648, 2.684, 0.0], [-9.297, 10.735, 0.0], [0.0, 0.0, 30.83]], "elements": ["Nb", "Nb", "Nb", "Nb", "Nb", "Nb", "Nb", "Nb", "Nb", "C", "C", "C", "C", "C", "C", "C", "C", "C", "Nb", "Nb", "Nb", "Nb", "Nb", "Nb", "Nb", "Nb", "Nb", "Al", "Al", "Al", "Al", "Al", "Al", "Al", "Al", "Al", "Nb", "Nb", "Nb", "Nb", "Nb", "Nb", "Nb", "Nb", "Nb", "C", "C", "C", "C", "C", "C", "C", "C", "C", "Nb", "Nb", "Nb", "Nb", "Nb", "Nb", "Nb", "Nb", "Nb", "Al", "Al", "Al", "Al", "Al", "Al", "Al", "Al", "Al", "Pd", "Pd", "Pd", "Pd", "Pd", "Pd", "Pd", "Pd", "Pd", "Pd", "Pd", "Pd", "Pd", "Pd", "Pd", "Pd", "Pd", "Pd", "Pd", "Pd", "Pd", "Pd", "Pd", "Pd", "Pd", "Pd", "Pd", "Pd", "Pd", "Pd", "Pd", "Pd", "Pd", "Pd", "Pd", "Pd", "Pd", "Pd", "Pd", "Pd"], "positions_angstrom": [[-6.199, 8.994, 17.18], [-4.651, 6.297, 17.153], [-3.06, 8.92, 17.166], [1.554, 6.279, 17.126], [-1.504, 6.24, 17.188], [3.113, 3.582, 17.118], [0.036, 3.584, 17.195], [-4.625, 11.617, 17.137], [-7.732, 11.668, 17.193], [-6.197, 10.748, 15.914], [-4.649, 8.07, 15.935], [-3.082, 10.722, 15.942], [-3.099, 5.383, 15.944], [-1.532, 8.04, 15.926], [-1.544, 2.69, 15.941], [0.011, 5.362, 15.905], [-4.636, 13.413, 15.943], [1.555, 2.687, 15.899], [-4.638, 9.838, 14.684], [-3.089, 7.158, 14.688], [-1.543, 9.847, 14.687], [-1.545, 4.474, 14.684], [0.003, 7.163, 14.679], [0.004, 1.789, 14.682], [1.55, 4.473, 14.671], [-7.741, 9.843, 14.686], [-6.193, 12.521, 14.674], [-6.195, 8.945, 12.436], [-4.646, 6.265, 12.436], [-3.096, 8.946, 12.436], [-3.096, 3.581, 12.432], [-1.55, 6.264, 12.436], [3.103, 3.579, 12.432], [-0.002, 3.578, 12.434], [-4.644, 11.629, 12.434], [1.55, 0.891, 12.435], [-4.648, 9.84, 10.206], [-3.099, 7.157, 10.206], [-6.198, 7.157, 10.206], [-1.55, 4.473, 10.206], [0.0, 7.157, 10.206], [0.0, 1.789, 10.206], [1.55, 4.473, 10.206], [-7.747, 9.84, 10.206], [3.099, 1.789, 10.206], [-6.197, 10.736, 8.96], [-4.647, 8.052, 8.96], [-3.098, 10.736, 8.96], [-3.098, 5.368, 8.96], [-1.548, 8.052, 8.96], [-1.548, 2.684, 8.96], [0.001, 5.368, 8.96], [0.001, 0.0, 8.96], [1.551, 2.684, 8.96], [-6.195, 8.947, 7.708], [-4.646, 6.263, 7.708], [-3.096, 8.947, 7.708], [-3.096, 3.58, 7.708], [-1.547, 6.263, 7.708], [3.102, 3.58, 7.708], [0.003, 3.58, 7.708], [-4.646, 11.631, 7.708], [-7.745, 11.631, 7.708], [-4.648, 9.841, 5.5], [-3.099, 7.157, 5.5], [-6.198, 7.157, 5.5], [-1.549, 4.473, 5.5], [0.0, 7.157, 5.5], [0.0, 1.789, 5.5], [1.55, 4.473, 5.5], [-7.747, 9.841, 5.5], [3.099, 1.789, 5.5], [-0.395, 1.628, 19.3], [-1.798, 4.056, 19.304], [-3.193, 6.482, 19.321], [-4.594, 8.893, 19.334], [-6.002, 11.291, 19.33], [1.893, 2.958, 19.32], [0.504, 5.37, 19.325], [-5.517, 5.104, 19.335], [-6.893, 7.522, 19.33], [-8.288, 9.939, 19.311], [-0.865, -0.254, 21.319], [-2.266, 2.167, 21.317], [-3.66, 4.593, 21.324], [-5.054, 7.016, 21.334], [-6.453, 9.429, 21.34], [1.446, 1.098, 21.341], [0.056, 3.5, 21.34], [-1.327, 5.909, 21.341], [-2.713, 8.326, 21.337], [-4.11, 10.746, 21.328], [-0.399, 1.632, 23.309], [-1.794, 4.048, 23.309], [-3.188, 6.463, 23.309], [-4.583, 8.878, 23.309], [-5.977, 11.294, 23.309], [1.925, 2.974, 23.309], [0.531, 5.39, 23.309], [-5.512, 5.121, 23.309], [-6.907, 7.536, 23.309], [-8.301, 9.952, 23.309], [-0.864, -0.246, 25.255], [-2.258, 2.169, 25.255], [-3.653, 4.584, 25.255], [-5.048, 7.0, 25.255], [-6.442, 9.415, 25.255], [1.46, 1.095, 25.255], [0.066, 3.511, 25.255], [-1.329, 5.926, 25.255], [-2.723, 8.342, 25.255], [-4.118, 10.757, 25.255]]}, "work_of_adhesion_is_capped": "The calculated work to part is larger than the metal's own work of cohesion, so the work of adhesion is the latter. The work to part is the interface's, and a margin of under about 0.1 J/m² doesn't settle which would break first.", "notes_on_the_results": {"warnings": ["By PET-MAD's energies of known phases, these two would react, by 0.36 eV an atom. This is their contact before any new phase has grown."]}, "run_times": ["search of a film's placings with PET-MAD (112 atoms): 52 s on 16 vCPUs (AMD EPYC).", "r²SCAN+rVV10 relaxation of a slab, 5 runs (40 to 112 atoms): 96 to 238 s each on 16 vCPUs (AMD EPYC, Intel Xeon)."]}